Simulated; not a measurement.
{"formula": "PdHBr4", "space_group": "C2/c", "property": "band gap", "method": {"name": "HSE06, without phonons or spin–orbit coupling", "program": "dft", "known_error": "In our one test on a magnet of a 4d or 5d metal HSE06's gap was about 2 eV wider than the measured one, and in 44 magnetic insulators of 3d metals it missed by 0.7 eV on average."}, "notes": ["Coordinates of k are in the reciprocal axes of the conventional cell.", "The remaining notes are on the crystal's structure and ground state.", "Without a U, r²SCAN+rVV10 can turn an insulating oxide or halide with moments into a metal.", "r²SCAN+rVV10 can give a metal moments that are too large, or that the real one lacks, and can choose the wrong order."], "caution": "The crystal's structure or ground state is in some doubt; see the notes after the results.", "structure": {"cell": {"a": 5.978, "b": 17.422, "c": 6.454, "beta": 97.56}, "sites": [["Pd", "4e", 0, 0.054, 0.25], ["H", "4e", 0, 0.6542, 0.25], ["Br", "8f", 0.2389, 0.1602, 0.1095], ["Br", "8f", 0.2409, 0.0513, 0.5931]], "relaxed_in": "r²SCAN+rVV10", "starting_structure": "a calculated one from the Alexandria database"}, "values": {"band_gap_eV": 0.25, "gap_type": "direct", "valence_top_at": "zone-boundary point k = (0, 1, 0)", "conduction_bottom_at": "zone-boundary point k = (0, 1, 0)", "least_direct_gap_eV": 0.25, "sizes_of_the_largest_moments_within_atomic_spheres_μB": {"Pd": 0.52}}, "ground_state": {"method": "r²SCAN+rVV10", "program": "dft", "energy_above_hull_meV_per_atom": 79, "band_gap_eV": 0.0, "magnetic_order": "ferromagnetic", "kind_of_order_is_decided_in_this_method": false}, "notes_on_the_results": {"notes": ["Both edges belong to the majority spin.", "The remaining notes are on the crystal's structure and ground state.", "The magnetic order is undecided, since the lowest states are too close to rank with confidence."]}, "run_times": {"this_property": ["HSE06 single point with band energies, 2 runs (12 atoms, 60 k-points, spin-polarised): 90 s (bands at 12 k-points) and 96 s (bands at 5 k-points) on 16 vCPUs (Intel Xeon).", "HSE06 single point with band energies (12 atoms, 60 k-points, bands at 12 k-points, spin-polarised): 50 s on 32 vCPUs (Intel Xeon).", "PBEsol+U single point, 6 runs (12 atoms, 12 k-points, spin-polarised): 6 to 15 s each on 4 vCPUs (Intel Xeon), summing to 60 s.", "PBEsol+U search for the lowest filling of the orbitals (12 atoms, 12 k-points, spin-polarised, light settings): 57 s on 4 vCPUs (Intel Xeon).", "Together these used 84 vCPU-minutes."]}}